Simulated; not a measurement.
{"formula": "Pr2(HPO3)3·H2O", "space_group": "P2_1/c", "property": "point defect", "of": {"defect": "N on O's site", "site": ["O", "4e", 0.3447, 0.1165, 0.7973]}, "method": {"name": "HSE06 supercell at one k-point, with the atoms held where r²SCAN left them after a search in PBEsol, and corrected for its size", "program": "VASP 6.6.1, with our DFT code for the band gap and the permittivities, and pydefect 0.10.1 for the correction", "known_error": "Only two deep acceptors' levels were checked, which were 0.06 and 0.13 eV deeper than measured."}, "notes": ["Only the nearest neighbours are listed, so longer bonds may be left out.", "The remaining notes are on the crystal's structure and ground state.", "Pr is calculated as trivalent, with its 4f electrons held in the core, so their moment and levels are left out. Its PAW file is pslibrary's, regenerated with an added f projector that was set by agreement with VASP.", "The gap in r²SCAN is usually too narrow, but the 4f levels that are left out, above all Pr's and Tb's, can really lie inside a wide gap, and make the real one narrower still."], "caution": "Some of these results are doubtful; see the notes after them.", "values": {"host_band_gap_eV": 7.43, "stable_charges": [1, 0, -1], "transition_levels": [{"charges": "+1/0", "above_valence_band_eV": 2.34, "below_conduction_band_eV": 5.09}, {"charges": "0/-1", "above_valence_band_eV": 3.35, "below_conduction_band_eV": 4.08}]}, "structure": {"cell": {"a": 9.634, "b": 8.048, "c": 13.611, "beta": 113.51}, "sites": [["Pr", "4e", 0.0903, 0.2129, 0.4619], ["Pr", "4e", 0.317, 0.0791, 0.2676], ["H", "4e", 0.1439, 0.7453, 0.3339], ["H", "4e", 0.2784, 0.0713, 0.8298], ["H", "4e", 0.3053, 0.7294, 0.5213], ["H", "4e", 0.3603, 0.0307, 0.7515], ["H", "4e", 0.5026, 0.6077, 0.4794], ["P", "4e", 0.0446, 0.6159, 0.3289], ["P", "4e", 0.2678, 0.6953, 0.1001], ["P", "4e", 0.4447, 0.2489, 0.0542], ["O", "4e", 0.0571, 0.1682, 0.1142], ["O", "4e", 0.0609, 0.0885, 0.2895], ["O", "4e", 0.1398, 0.0362, 0.8797], ["O", "4e", 0.1444, 0.5641, 0.0446], ["O", "4e", 0.1924, 0.6718, 0.6435], ["O", "4e", 0.3362, 0.1894, 0.1052], ["O", "4e", 0.3447, 0.1165, 0.7973], ["O", "4e", 0.3431, 0.1557, 0.4529], ["O", "4e", 0.4115, 0.6185, 0.181], ["O", "4e", 0.4179, 0.6597, 0.8707]], "relaxed_in": "r²SCAN", "starting_structure": "a measured one from the Crystallography Open Database"}, "ground_state": {"method": "r²SCAN", "program": "our DFT code", "energy_above_hull_meV_per_atom": 29, "magnetic_order_without_4f_moments": "none"}, "notes_on_the_results": {"notes": ["Charges from +1 to −1 were calculated, in a supercell of 160 atoms whose images lie 12.6 Å apart. There, at one mean-value k-point, away from Γ, VASP relaxed ten defect structures with PBEsol, and then, with r²SCAN, the best at each charge that the defect held. A relaxation stops, often at its first step in the second functional, once it is predicted to gain under 4 meV more in the first or 8 meV in the second, and that gain is counted. One that runs out of steps may have up to 50 meV left. The size correction (after Kumagai and Oba) uses a static permittivity of 6.5 to 7.5 by axis. Of three sites it is on the one that is lowest at a charge of −1, by 0.10 and 0.72 eV in PBEsol. Its other charges were started only there, and on another site its levels may differ. Of the ten sites that O has, only three were calculated.", "VASP then ran HSE06 on three of the defect's structures and on the perfect cell, with the atoms held. Those are the states that were stable in r²SCAN or might become so, and the hybrid hasn't tested any other charge. The valence-band top is the perfect cell's highest level, moved by r²SCAN's step from its k-point to the true top, and the gap of 7.4 eV is HSE06's by our DFT code. The 4f electrons of Pr are held in the core, so any band edge, level or trapping that they would bring is left out.", "As the Fermi level rises through the gap, the defect's charge goes from +1 to 0, then −1. (+1/0) lies 2.34 eV above the valence-band top and 5.09 eV below the conduction-band bottom. (0/−1) lies 3.35 eV above the valence-band top and 4.08 eV below the conduction-band bottom.", "Counting from the valence-band top, the study from r²SCAN's energies, in the same gap, has (+1/0) at 2.20 eV; (0/−1) at 3.32 eV.", "At a charge of −1, it has 2 H at 1.02 Å, where O had 2 H at 0.98 Å, and lies 1.1 Å off the site, and one H atom has moved 1.8 Å off its site. At a charge of 0, with one unpaired electron and 92% of the atoms' spin on one N, it has 2 H at 1.03 Å, where O had 2 H at 0.98 Å. At a charge of +1, it has 2 H at 1.03 Å, where O had 2 H at 0.98 Å, and lies 1.0 Å off the site, and one H atom has moved 1.8 Å off its site.", "HSE06 often makes so wide a gap too narrow, by a few tenths of an eV or, in the widest, by over 2 eV, so levels may lie further from one edge or both than is given, and one just inside the true gap may be missed."]}, "run_times": {"this_property": ["Our DFT code, r²SCAN single point (80 atoms, 12 k-points): 16 s on 16 vCPUs (Intel Xeon).", "Our DFT code, HSE06 single point with band energies (80 atoms, 9 k-points, bands at 2 k-points): 4.7 min on 32 vCPUs (Intel Xeon).", "Our DFT code, r²SCAN single point with band energies (80 atoms, 24 k-points, bands at 4 k-points): 43 s on 16 vCPUs (Intel Xeon).", "Our DFT code, r²SCAN DFPT Γ-point phonons, permittivity and Born charges with their ground state (80 atoms, 12 k-points): 75 min on 16 vCPUs (AMD EPYC).", "pydefect, finite-size charge corrections, 11 runs: 2 to 4 s each on 4 vCPUs (AMD EPYC), summing to 33 s.", "Its runs, timed or not, include those on the perfect crystal, and the semilocal search for the defect's structures."]}}